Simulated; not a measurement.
{"formula": "Ba4Al3Sn", "space_group": "Pmm2", "property": "relaxed structure and formation energy", "method": {"name": "r²SCAN", "program": "dft", "known_error": "On alloys and other crystals with few anions or none in our tests, it missed measured formation enthalpies by 0.05 eV per atom and volumes by 1.5% on average. Its competing phases and elements may have used any of our builds. Put on one zero, their energies agreed within 0.13 meV per atom in nine of ten, but about one magnetic run in fifty ended in another state."}, "notes": ["A learned potential took the relaxation's first steps, and DFT finished it. No distortion of lower symmetry was looked for, except any that an order of spins or orbitals brings, so the crystal may be unstable against one.", "The values with spin–orbit coupling rest on a further run, with no atom moved and the spins started along c. All the others leave it out.", "The hull is built from a list of measured and predicted phases of these elements, in the same method. Most of those were relaxed by a learned potential and then loosely by DFT, which in a few left the potential's cell as it was.", "The states at the Fermi level are averaged over about 0.1 eV.", "A label such as Ba1 counts that element's sites, in the structure's order.", "The formation energy is relative to bcc Ba, fcc Al and grey Sn.", "Our list of phases has no other structure of this formula, so none was compared.", "r²SCAN puts grey tin, the reference for Sn, about 0.1 eV per atom too far below white tin, the metal (against the real difference in Mehl et al., arXiv:2010.07168). So a metal's formation energy can be about 0.1 eV too high for each Sn atom, as our fit to measured intermetallics also finds, with a wide scatter. That changes its energy above the hull only where elemental Sn is a competing phase."], "caution": "Some of these results are doubtful; see the notes after them.", "values": {"formation_energy_eV_per_atom": -0.374, "energy_above_hull_meV_per_atom": 105, "cohesive_energy_eV_per_atom": 3.15, "band_gap_eV": 0.0, "states_at_fermi_level_per_eV_per_atom": 0.56, "unenhanced_sommerfeld_coefficient_mJ_per_K2_per_mol_of_atoms": 1.32, "density_g_per_cm3": 4.0, "volume_Å3_per_atom": 38.85, "magnetic_order": "ferromagnetic", "kind_of_order_is_decided_in_this_method": false, "net_moment_μB_per_formula_unit": 1.82, "formation_energy_with_spin_orbit_eV_per_atom": -0.375, "band_gap_with_spin_orbit_eV": 0.0, "states_at_fermi_level_with_spin_orbit_per_eV_per_atom": 0.56, "dimensions_of_bonding": 3, "is_polar": true, "nearest_neighbours_Å": {"Al–Al": 2.67, "Al–Sn": 2.84, "Ba–Al": 3.58, "Ba–Sn": 3.63}, "neighbours": {"Ba1": "4 Sn at 3.63 Å, 3 Al (2 at 3.71 and 1 at 3.90 Å) and 6 Ba (2 at 4.29 and 4 at 4.46 Å)", "Ba2": "7 Al (2 at 3.59, 4 at 3.68 and 1 at 3.82 Å) and 8 Ba (2 at 4.27, 4 at 4.50 and 2 at 4.64 Å)", "Ba3": "5 Al (4 at 3.63 and 1 at 3.97 Å), 2 Sn at 3.71 Å and 6 Ba (2 at 4.29 and 4 at 4.50 Å)", "Ba4": "6 Al (2 at 3.58 and 4 at 3.67 Å), 1 Sn at 3.75 Å and 6 Ba (2 at 4.27 and 4 at 4.46 Å)", "Al1 and Al3": "2 Al at 2.67 Å (121° apart) and 7 Ba at 3.58 to 3.97 Å", "Al2": "2 Sn at 2.84 Å (109° apart) and 7 Ba (4 at 3.63, 2 at 3.71 and 1 at 3.82 Å)", "Sn": "2 Al at 2.84 Å (109° apart) and 7 Ba (4 at 3.63, 2 at 3.71 and 1 at 3.75 Å)"}, "lowest_mixture_of_other_formulas": [{"formula": "Ba5Al5Sn", "space_group": "P-6m2", "share_of_atoms": 0.55, "formation_energy_eV_per_atom": -0.437, "structure_is_from": "the Materials Project"}, {"formula": "Ba4Al5", "space_group": "P6_3/mmc", "share_of_atoms": 0.225, "formation_energy_eV_per_atom": -0.292, "structure_is_from": "the Materials Project"}, {"formula": "Ba2Sn", "space_group": "Pnma", "share_of_atoms": 0.225, "formation_energy_eV_per_atom": -0.769, "structure_is_from": "the Materials Project"}], "energy_above_that_mixture_meV_per_atom": 105}, "structure": {"cell": {"a": 4.638, "b": 5.233, "c": 12.805}, "sites": [["Ba", "1a", 0, 0, 0], ["Ba", "1b", 0, 0.5, 0.5035], ["Ba", "1c", 0.5, 0, 0.2822], ["Ba", "1d", 0.5, 0.5, 0.7835], ["Al", "1a", 0, 0, 0.6956], ["Al", "1b", 0, 0.5, 0.2052], ["Al", "1c", 0.5, 0, 0.5923], ["Sn", "1d", 0.5, 0.5, 0.0765]], "relaxed_in": "r²SCAN", "before_relaxation": {"source": "a guess, made by putting other elements into a known structure and scaling its cell", "space_group": "Pmm2", "cell": {"a": 4.621, "b": 5.156, "c": 13.086}, "sites": [["Ba", "1a", 0, 0, 0], ["Ba", "1b", 0, 0.5, 0.4966], ["Ba", "1c", 0.5, 0, 0.2751], ["Ba", "1d", 0.5, 0.5, 0.7859], ["Al", "1a", 0, 0, 0.6938], ["Al", "1b", 0, 0.5, 0.1976], ["Al", "1c", 0.5, 0, 0.5884], ["Sn", "1d", 0.5, 0.5, 0.0751]]}}, "notes_on_the_results": {"notes": ["The magnetic order is undecided, since the lowest states are too close to rank with confidence. DFT often gives a metal weak moments that the real one lacks, so this one's may not be real."]}, "run_times": {"relaxation_and_ground_state": ["The learned potential PET-MAD, first guess at the structure, which DFT may not use (8 atoms): 13 s on 4 vCPUs (AMD EPYC).", "r²SCAN single point, 8 runs (8 atoms): from 10 s (100 k-points, light settings) to 76 s (100 k-points, spin-polarised, light settings) on 4 vCPUs (AMD EPYC), summing to 3.8 min.", "r²SCAN single point, 4 runs (16 atoms, spin-polarised, light settings): from 13 s (50 k-points) to 32 s (75 k-points) on 16 vCPUs (AMD EPYC), summing to 91 s.", "r²SCAN relaxation, 5 runs (8 atoms): from 15 s (120 k-points, 6 steps) to 39 s (288 k-points, spin-polarised, 4 steps) on 16 vCPUs (AMD EPYC), summing to 2.3 min.", "r²SCAN single point with band energies (8 atoms, 288 k-points, bands at 156 k-points, spin-polarised): 34 s on 16 vCPUs (AMD EPYC).", "r²SCAN single point with density of states (8 atoms, 72 k-points, 576-point k-mesh for the density of states, spin-polarised): 22 s on 16 vCPUs (AMD EPYC).", "r²SCAN+SOC single point with density of states (8 atoms, 72 k-points, 576-point k-mesh for the density of states): 54 s on 16 vCPUs (AMD EPYC).", "Together these used 1.8 vCPU-hours."]}}